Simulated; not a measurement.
{"formula": "Ti2CrIr2AgAl2", "space_group": "P-4m2", "property": "Bader charges", "method": {"name": "r²SCAN, with Bader's analysis of the density", "program": "our DFT code", "known_error": "In our tests on over 100 crystals, our DFT code's and VASP's mean charges of an element differed by 0.01 e in the median, and by about 0.3 e at most, in perchlorates, where our DFT code's match a calculation with all the electrons."}, "notes": ["Sites are numbered by element in the order of the structure's list, and are given only where an element's atoms differ by 0.05 e or more.", "A Bader charge is not an oxidation state: in a salt it's usually smaller, and in an alloy it also counts how the atoms share the space.", "Our own script averages the atoms' charges, and gives any maximum of the density on a bond between two like atoms of a non-metal or metalloid to those atoms.", "Electrons between the atoms, as in an electride, count as an atom's unless the density has a maximum there.", "The values leave out spin–orbit coupling.", "The remaining notes are on the crystal's structure and ground state.", "r²SCAN puts the magnetic metals Cr, Fe and Co too low in energy beside many of their compounds, so one that has been made can seem unstable, most of all where that element is among its competing phases.", "r²SCAN can give a metal moments that are too large, or that the real one lacks, and can choose the wrong order."], "structure": {"cell": {"a": 4.337, "c": 6.172}, "sites": [["Ti", "2g", 0, 0.5, 0.24], ["Cr", "1a", 0, 0, 0], ["Ir", "1b", 0.5, 0.5, 0], ["Ir", "1d", 0, 0, 0.5], ["Ag", "1c", 0.5, 0.5, 0.5], ["Al", "2g", 0, 0.5, 0.7524]], "relaxed_in": "r²SCAN", "starting_structure": "a calculated one from the Open Quantum Materials Database"}, "values": {"mean_charges_e": {"Ti": 1.43, "Cr": 0.09, "Ir": -2.87, "Ag": -0.74, "Al": 1.77}, "charges_of_unlike_sites_e": {"Ir1": -3.02, "Ir2": -2.72}, "mean_basin_volumes_Å3": {"Ti": 9.3, "Cr": 13.4, "Ir": 26.7, "Ag": 17.6, "Al": 6.6}}, "ground_state": {"method": "r²SCAN", "program": "our DFT code", "energy_above_hull_meV_per_atom": 78, "magnetic_order": "ferromagnetic"}, "run_times": {"this_property": ["Our DFT code, r²SCAN single point with Bader charges (8 atoms, 720 k-points, spin-polarised): 1.9 min on 4 vCPUs (AMD EPYC)."]}}